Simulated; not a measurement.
{"formula": "CsCeCdSe3", "space_group": "Cmcm", "property": "refractive index and optical absorption", "method": {"name": "r²SCAN+rVV10 by independent particles, moved to HSE06's gap, without excitons, local fields, phonons or spin–orbit coupling", "program": "dft", "known_error": "We have no test on magnets, and in our tests on 54 other crystals with direct gaps over 1.2 eV, it missed the refractive index measured below the gap by 3% on average."}, "notes": ["Spin–orbit coupling, which is left out, splits a partly filled f shell, and may change the gap and this spectrum markedly.", "The onsets share the error of HSE06's gap. We have no test on such magnets, and in our tests on 44 magnetic insulators of 3d metals HSE06 missed the measured gap by 0.7 eV on average.", "The remaining notes are on the crystal's structure and ground state.", "r²SCAN leaves the 4f electron of trivalent Ce at the Fermi level, which can make an insulator a metal. A partly filled 4f shell has several states in r²SCAN, and a calculation can end in one that is up to 0.1 eV per atom above the lowest.", "r²SCAN+rVV10 can choose the wrong magnetic order, or give one to a crystal that really has none."], "caution": "Some of these results are doubtful; see the notes after them.", "structure": {"cell": {"a": 4.396, "b": 15.705, "c": 11.422}, "sites": [["Cs", "4c", 0, 0.2573, 0.25], ["Ce", "4a", 0, 0, 0], ["Cd", "4c", 0, 0.5404, 0.25], ["Se", "4c", 0, 0.9396, 0.25], ["Se", "8f", 0, 0.3761, 0.5527]], "relaxed_in": "r²SCAN+rVV10", "starting_structure": "a measured one from the Crystallography Open Database"}, "values": {"refractive_index_at_long_wavelengths": 2.11, "electronic_permittivity": 4.45, "refractive_index_at_589_nm": 2.18, "refractive_index_at_589_nm_by_polarisation": {"along a": 2.21, "along b": 2.11, "along c": 2.21}, "birefringence_at_long_wavelengths": 0.087, "birefringence_at_589_nm": 0.1, "abbe_number": 23, "onset_of_direct_absorption_at_1_per_μm_eV": 3.77, "onset_above_band_gap_eV": 0.66, "onset_of_direct_absorption_at_10_per_μm_eV": 4.77, "direct_absorption_at_589_nm_per_μm": 0, "efficiency_of_an_ideal_solar_cell_0.5_μm_thick_by_direct_absorption_percent": 0.7}, "ground_state": {"method": "r²SCAN+rVV10", "program": "dft", "energy_above_hull_meV_per_atom": 0, "magnetic_order": "antiferromagnetic"}, "notes_on_the_results": {"notes": ["Every transition is moved up by 2.02 eV, which makes the least direct gap 3.11 eV, as in HSE06. That is also its band gap.", "The transition across r²SCAN+rVV10's least direct gap is forbidden or nearly so: its Kane energy 2|p|²/m is under 0.01 eV. The first transition at that point whose mean Kane energy is 1 eV or more lies 2.72 eV higher.", "Direct absorption that is under 1 per μm, but can still matter in a thick piece, begins at the least direct gap of 3.11 eV.", "Some polarisation reaches 1 per μm at 3.14 eV, but from 3.19 to 3.70 eV none does, and only at 3.89 eV do they all. By axis, it is first reached at 3.14 eV along a, 3.84 eV along b and 3.70 eV along c. In between, the strongest absorption falls back to 0.01 per μm, at 3.30 eV.", "Up to 10 eV, the mean ε₂, smoothed, has peaks of 7.8 at 6.3 eV and 7.0 at 8.0 eV.", "Sunlight (AM1.5G) offers 1.3 mA/cm² above the band gap of 3.11 eV, of which a film 500 nm thick on a mirror, with no reflection at its front, absorbs 0.3. With only the radiative loss of a perfect absorber with that gap, a film's efficiency would be 0.7%. That is as uncertain as the absorption near the edge.", "The shift exceeds the gap that it corrects, so the strength of the absorption near the edge is uncertain. Where that absorption is strong, the index is uncertain too, even at long wavelengths. In a magnet one shift for all transitions is crude, and those within an ion's own shell, which colour many such crystals, are missing. r²SCAN+rVV10 misplaces the f levels of Ce, so the transitions from or to them are unreliable.", "A weaker band lies below the main absorption, and the onset at 1 per μm may be either's.", "The remaining notes are on the crystal's structure and ground state.", "Beside the open 4f shell of trivalent Ce, the gap in r²SCAN+rVV10 usually opens at the 4f levels, and one of this size was typically a third of HSE06's in our tests."]}, "run_times": {"this_property": ["HSE06 single point with band energies (24 atoms, 12 k-points, bands at 6 k-points, spin-polarised): 36 min on 32 vCPUs (AMD EPYC).", "r²SCAN+rVV10 single point with independent-particle optics, 2 runs (24 atoms, 72 k-points, spin-polarised): 2.6 min (1 k-point for the optics, 87 empty bands) and 59 min (184 empty bands) on 16 vCPUs (AMD EPYC).", "Together these used 36 vCPU-hours."]}}